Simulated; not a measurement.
{"formula": "K2AgCdBr6", "space_group": "P2_1/c", "property": "magnetic ground state among collinear orders", "method": {"name": "r²SCAN+rVV10", "program": "dft", "known_error": "On insulators without a U in our tests, it told rightly whether a magnet has a net moment or is an antiferromagnet in 124 of 135, missed measured ordered moments by 0.4 μB on average, and gave an order to 9 of 22 that really have none. Its competing phases and elements may have used any of our builds. Put on one zero, their energies agreed within 0.13 meV per atom in nine of ten, but about one magnetic run in fifty ended in another state."}, "notes": ["The moments are spins alone, and a site's is that within a sphere whose radius is about 0.4 of its atom's shortest bond.", "A label such as Br1 counts that element's sites, in the structure's order."], "caution": "Some of these results are doubtful; see the notes after them.", "values": {"magnetic_order": "antiferromagnetic", "kind_of_order_is_decided_in_this_method": true, "net_moment_μB_per_formula_unit": 0.0, "site_moments_μB": {"Ag": [0.26, -0.26], "Br1": [0.1, -0.1], "Br2": [0.09, -0.09]}, "list_of_orders": [{"order": "the ground state's order (spins opposed in all of the Ag–Ag pairs at 7.40 Å and none at 7.54 Å)", "energy_meV_per_magnetic_atom": -14.1}, {"order": "spins opposed in none of the Ag–Ag pairs at 7.40 Å and all at 7.54 Å", "energy_meV_per_magnetic_atom": -11.0}, {"order": "spins opposed in all of the Ag–Ag pairs at 7.40 Å and all at 7.54 Å", "energy_meV_per_magnetic_atom": -1.0}, {"order": "parallel spins", "energy_meV_per_magnetic_atom": 0}]}, "structure": {"cell": {"a": 7.585, "b": 7.634, "c": 12.678, "beta": 125.15}, "sites": [["K", "4e", 0.2784, 0.074, 0.7544], ["Ag", "2a", 0, 0, 0], ["Cd", "2d", 0.5, 0, 0.5], ["Br", "4e", 0.1385, 0.0208, 0.2418], ["Br", "4e", 0.2345, 0.7097, 0.0481], ["Br", "4e", 0.3637, 0.2158, 0.0486]], "relaxed_in": "r²SCAN+rVV10", "starting_structure": "a calculated one from the Alexandria database"}, "ground_state": {"method": "r²SCAN+rVV10", "program": "dft", "energy_above_hull_meV_per_atom": 47}, "notes_on_the_results": {"notes": ["By their coarse meshes of k-points, the list's energies can be several meV off.", "Started from a learned potential's guess instead, DFT relaxes the crystal into another form, with space group P2_1/c and 29.87 Å³ per atom, which is 7 meV per atom lower, and which the energy above the hull doesn't count. That form is antiferromagnetic, with moments of up to 0.27 μB within atomic spheres.", "Spins are opposed in all of the Ag–Ag pairs at 7.40 Å and in none at 7.54 Å. The spins form alternating (1 0 −2) layers, 6.0 Å apart.", "This is the lowest state found from six collinear starts. The list's distances and energies, per Ag, are from rougher runs with fewer k-points, on the structure relaxed from parallel spins. With the full k-points, and relaxed only where that promised a gain, this state lies 15.5 meV per Ag below parallel spins. Relaxing this order promised next to no gain, so its structure is the one to which the parallel start relaxed. The list leaves out further states, from +0.8 up.", "In r²SCAN+rVV10, a gap as narrow as this crystal's is often half the real one, or less."]}}